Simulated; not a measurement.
{"formula": "TlCaF5", "space_group": "C2/c", "property": "relaxed structure and formation energy", "method": {"name": "r²SCAN", "program": "our DFT code", "known_error": "On oxides and halides in our tests, it missed measured formation enthalpies by 0.07 eV per atom and volumes by 1% on average. Its competing phases and elements may have used any of our builds. Put on one zero, their energies agreed within 0.13 meV per atom in nine of ten, but about one magnetic run in fifty ended in another state."}, "notes": ["A learned potential took the relaxation's first steps, and DFT finished it. No distortion of lower symmetry was looked for, except any that an order of spins or orbitals brings, so the crystal may be unstable against one.", "The values with spin–orbit coupling rest on a further run, with no atom moved. All the others leave it out. In our tests on six compounds, our DFT code and VASP differed by 0.01 eV per atom on average in the coupling's effect on the formation energy.", "The hull is built from a list of measured and predicted phases of these elements, in the same method. Most of those were relaxed by a learned potential and then loosely by DFT, which in a few left the potential's cell as it was.", "Without spin–orbit coupling, which lowers free atoms of Tl, Pb, Bi and Po, the cohesive energy is too high.", "A label such as F1 counts that element's sites, in the structure's order.", "The formation energy is relative to hcp Tl, fcc Ca and F₂ molecules.", "The gap of a halide in r²SCAN is typically 25 to 35% too narrow, by our tests."], "structure": {"cell": {"a": 9.251, "b": 7.006, "c": 7.896, "beta": 112.83}, "sites": [["Tl", "4e", 0, 0.4588, 0.25], ["Ca", "4a", 0, 0, 0], ["F", "4e", 0, 0.1397, 0.25], ["F", "8f", 0.0169, 0.3188, 0.9567], ["F", "8f", 0.2429, 0.4515, 0.3538]], "relaxed_in": "r²SCAN", "before_relaxation": {"source": "a calculated one from the Alexandria database", "space_group": "C2/c", "cell": {"a": 9.369, "b": 7.067, "c": 8.065, "beta": 113.08}, "sites": [["Tl", "4e", 0, 0.4601, 0.25], ["Ca", "4a", 0, 0, 0], ["F", "4e", 0, 0.1388, 0.25], ["F", "8f", 0.0179, 0.317, 0.9545], ["F", "8f", 0.2433, 0.451, 0.3533]]}}, "values": {"formation_energy_eV_per_atom": -2.902, "energy_above_hull_meV_per_atom": 63, "cohesive_energy_eV_per_atom": 4.13, "band_gap_eV": 4.04, "gap_is_direct": true, "least_direct_gap_eV": 4.04, "density_g_per_cm3": 4.78, "volume_Å3_per_atom": 16.85, "magnetic_order": "none", "formation_energy_with_spin_orbit_eV_per_atom": -2.883, "band_gap_with_spin_orbit_eV": 4.02, "least_direct_gap_with_spin_orbit_eV": 4.02, "dimensions_of_bonding": 3, "is_polar": false, "nearest_neighbours_Å": {"Tl–F": 2.07, "Ca–F": 2.2}, "neighbours": {"Tl": "7 F (5 at 2.07 to 2.24 and 2 at 2.58 Å)", "Ca": "6 F (2 at 2.20, 2 at 2.23 and 2 at 2.27 Å) [CaF₆ octahedron, angles 74 to 106°]", "F1": "2 Ca at 2.20 Å and 1 Tl at 2.24 Å", "F2": "2 Tl at 2.22 and 2.58 Å and 1 Ca at 2.27 Å", "F3": "1 Tl at 2.07 Å and 1 Ca at 2.23 Å"}, "shortest_distances_of_other_pairs_Å": {"Tl–Ca": 3.77, "Ca–Ca": 3.95, "Tl–Tl": 3.99}, "lowest_mixture_of_other_formulas": [{"formula": "TlF3", "space_group": "Pnma", "share_of_atoms": 0.571, "formation_energy_eV_per_atom": -2.006, "structure_is_from": "the Materials Project"}, {"formula": "CaF2", "space_group": "Fm-3m", "share_of_atoms": 0.429, "formation_energy_eV_per_atom": -4.245, "structure_is_from": "the Materials Project"}], "energy_above_that_mixture_meV_per_atom": 63}, "notes_on_the_results": {"notes": ["Through its 7 F, Tl shares edges with 2 Tl and 2 Ca, and corners with 4 Ca. Through its 6 F, Ca shares edges with 2 Tl, and corners with 4 Tl and 2 Ca (Ca–F–Ca 127°).", "Another structure of this formula, one built by analogy in space group P2_1/c, lies 7 meV per atom below the crystal. That structure has a formation energy of −2.909 eV per atom and 16.9 Å³ per atom, and is listed with 28 atoms in its primitive cell. On its own mesh of k-points, that structure's gap is 3.9 eV in r²SCAN.", "No moments survive from a start with parallel spins.", "The band gap is direct, at Γ."]}, "run_times": {"relaxation_and_ground_state": ["The learned potential PET-MAD, first guess at the structure, which DFT may not use (14 atoms): 12 s on 4 vCPUs (AMD EPYC).", "Our DFT code, r²SCAN single point, 2 runs (14 atoms): 5 s (30 k-points) and 9 s (45 k-points, spin-polarised) on 4 vCPUs (Intel Xeon).", "Our DFT code, r²SCAN single point (14 atoms, 180 k-points): 7 s on 16 vCPUs (Intel Xeon).", "Our DFT code, r²SCAN relaxation (14 atoms, 45 k-points, 5 steps): 5 s on 16 vCPUs (Intel Xeon).", "Our DFT code, r²SCAN single point with band energies (14 atoms, 45 k-points, bands at 106 k-points): 7 s on 16 vCPUs (AMD EPYC).", "Our DFT code, r²SCAN single point with band energies (14 atoms, 45 k-points, bands at 5 k-points): 8 s on 4 vCPUs (Intel Xeon).", "Our DFT code, r²SCAN+SOC single point with band energies (14 atoms, 30 k-points, bands at 10 k-points): 12 s on 16 vCPUs (Intel Xeon).", "Together these used 11 vCPU-minutes."]}}